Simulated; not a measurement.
{"formula": "Pb3Zr2TiO9", "space_group": "Cm", "property": "Seebeck coefficient against doping and temperature", "of": {"carriers": "electrons"}, "method": {"name": "Boltzmann equation at a constant relaxation time, on HSE06's bands with spin–orbit coupling, as our own script fitted them to its levels and r²SCAN's", "program": "The DFT code and BoltzTraP2 26.3.1", "known_error": "In our only tests with gaps over 1 eV in r²SCAN, on three oxides and TiCoSb, whose gaps reach 2.2 eV, it fell short of all 14 measured coefficients, typically by a third. Our checks add no k-points between the lines that a note describes, so a value can occasionally be off by several times what they show, above all where many bands cross near an edge, as in a supercell."}, "notes": ["Each mass is that of one parabolic band with as many electrons and the same conductivity or Seebeck coefficient.", "The values without an axis are for grains of all orientations side by side. In so low a symmetry the axes are the conductivity's principal ones, which are found anew at each doping and temperature.", "While one sign of carrier conducts, the coefficient depends on how the relaxation time changes with energy, and not on its length. The second set of values has scattering in proportion to the density of states, which in doped crystals missed measurements by more, nearly always falling short, and sometimes had the wrong sign.", "The highest power factor is sought among the dopings of 10¹⁷ to 10²¹ per cm³ that give the coefficient the carriers' own sign, and leave the Fermi level within 0.5 eV of the gap.", "Doping only moves the Fermi level in the static crystal's bands, which is crude at 10²¹ per cm³. Phonon drag and polarons are left out, and whether the crystal can be so doped or so heated isn't calculated.", "The remaining notes are on the crystal's structure and ground state.", "In a wide-gap oxide of Ti, V, Nb, Ta, Mo or W, the gap in r²SCAN is typically 0 to 15% below the measured edge of absorption, by our tests.", "With spin–orbit coupling a gap in r²SCAN is usually too narrow, so it needn't be nearer the real one than the gap without."], "structure": {"cell": {"a": 5.96, "b": 5.84, "c": 12.179, "beta": 90.65}, "sites": [["Pb", "2a", 0, 0, 0], ["Pb", "2a", 0.0036, 0, 0.3425], ["Pb", "2a", 0.0024, 0, 0.6864], ["Zr", "2a", 0.4472, 0, 0.1843], ["Zr", "2a", 0.4486, 0, 0.5276], ["Ti", "2a", 0.4715, 0, 0.8564], ["O", "2a", 0.3997, 0, 0.0159], ["O", "2a", 0.403, 0, 0.7053], ["O", "2a", 0.4046, 0, 0.3602], ["O", "4b", 0.1586, 0.2517, 0.8633], ["O", "4b", 0.1656, 0.2363, 0.1965], ["O", "4b", 0.1679, 0.2369, 0.5393]], "relaxed_in": "r²SCAN", "starting_structure": "a calculated one from the Materials Project"}, "values": {"net_doping_per_cm3": [1e+18, 1e+19, 1e+20, 1e+21], "seebeck_coefficient_microvolt_per_K": {"300 K": [-480, -287, -121, -31], "600 K": [-582, -385, -199, -60], "900 K": [-640, -442, -250, -87]}, "seebeck_coefficient_with_scattering_by_density_of_states_microvolt_per_K": {"300 K": [-403, -214, -72, 11], "600 K": [-507, -311, -133, 3], "900 K": [-566, -368, -178, -16]}, "seebeck_coefficient_by_axis_microvolt_per_K": {"best conducting": {"300 K": [-465, -272, -114, -42], "600 K": [-568, -371, -186, -78], "900 K": [-654, -456, -264, -104]}, "second": {"300 K": [-490, -296, -124, -22], "600 K": [-592, -395, -208, -56], "900 K": [-620, -422, -229, -91]}, "third": {"300 K": [-495, -301, -125, -26], "600 K": [-591, -393, -205, -38], "900 K": [-648, -450, -257, -53]}}, "conductivity_over_relaxation_time_1e18_per_ohm_m_s": {"300 K": [0.056, 0.56, 5.4, 39], "600 K": [0.051, 0.51, 4.9, 34], "900 K": [0.044, 0.43, 4.2, 29]}, "conductivity_over_relaxation_time_by_axis_1e18_per_ohm_m_s": {"best conducting": {"300 K": [0.073, 0.71, 6.3, 46], "600 K": [0.06, 0.59, 5.5, 42], "900 K": [0.048, 0.48, 4.6, 36]}, "second": {"300 K": [0.054, 0.55, 5.6, 38], "600 K": [0.053, 0.53, 5.2, 33], "900 K": [0.047, 0.46, 4.4, 28]}, "third": {"300 K": [0.041, 0.41, 4.4, 32], "600 K": [0.041, 0.41, 4.0, 28], "900 K": [0.036, 0.36, 3.5, 23]}}, "fermi_level_above_the_conduction_band_bottom_eV": {"300 K": [-0.07, -0.01, 0.08, 0.3], "600 K": [-0.21, -0.09, 0.05, 0.28], "900 K": [-0.38, -0.2, -0.01, 0.25]}, "conductivity_mass_in_electron_masses": {"300 K": [0.51, 0.5, 0.52, 0.73], "600 K": [0.55, 0.55, 0.57, 0.83], "900 K": [0.65, 0.65, 0.68, 0.98]}, "seebeck_mass_in_electron_masses": {"300 K": [0.9, 0.92, 0.98, 1.0], "600 K": [1.0, 1.0, 1.0, 1.0], "900 K": [1.0, 1.0, 1.1, 1.0]}, "highest_power_factor_over_relaxation_time_1e10_W_per_m_K2_s": {"300 K": 7.9, "600 K": 21, "900 K": 32}, "doping_at_that_power_factor_per_cm3": {"300 K": 9e+19, "600 K": 2e+20, "900 K": 3e+20}, "seebeck_coefficient_at_that_power_factor_microvolt_per_K": {"300 K": -128, "600 K": -141, "900 K": -165}, "gap_of_these_bands_eV": 3.7}, "ground_state": {"method": "r²SCAN", "program": "dft", "energy_above_hull_meV_per_atom": 32, "magnetic_order": "none"}, "notes_on_the_results": {"notes": ["The bands are r²SCAN's, corrected by a fit to HSE06's own levels at 37 k-points. Near the edges the fit misses a point that is left out of it by about 5 meV, on average.", "The bands have a gap of 3.70 eV, against a gap of 3.06 eV in r²SCAN with spin–orbit coupling.", "The sums count the calculated bands' states within 1.2 eV of the band edges, with BoltzTraP2's limit on the Fermi function's argument (fd._FD_XMAX) set to 60. For the second set, our script finds the mean squared velocity at each energy in bins of 0.005 meV, on up to eight randomly shifted k-meshes.", "BoltzTraP2 interpolated the bands from 1,566 k-points that symmetry leaves distinct, and misses further points near the edges by about 1 meV. The crystal's lattice planes lie up to 12.2 Å apart, so each k-point near a band edge was put on a line of 16 across the zone, at right angles to those planes. As a check, the sums were repeated with lines of half as many, and with a Fourier series that is smoother from one line to the next, each time with other random shifts. That changes the given tables of Seebeck coefficients and conductivities by 1% or less, with a coefficient's size taken as at least 86 μV/K and at most 500."]}, "run_times": {"this_property": ["r²SCAN+SOC single point with band energies, 21 runs (15 atoms, 50 k-points): from 20 s (bands at 8 k-points) to 7.1 min (bands at 97 k-points) on 16 vCPUs, summing to 45 min.", "Gaussian-process model of a hybrid's correction to the bands, 3 runs: 2 s each on 4 vCPUs (AMD EPYC), summing to 6 s.", "HSE06+SOC single point with band energies, 2 runs (15 atoms, 16 k-points, light settings): 3.3 min (bands at 12 k-points) and 4.7 min (bands at 18 k-points) on 16 vCPUs (AMD EPYC).", "BoltzTraP2, band interpolation and Boltzmann transport, 3 runs (15 atoms, 26 bands): from 34 s (787 irreducible k-points) to 61 s (1,566 irreducible k-points) on 4 vCPUs (AMD EPYC), summing to 2.5 min.", "Together these used 14 vCPU-hours."]}}